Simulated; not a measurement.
{"title": "Electromigration: the electrons' wind on Zr as it jumps into a vacancy of ZrSi2", "method": "Plane-wave PAW DFT, at 570 eV with a Fermi–Dirac smearing of 0.1 eV and no spin–orbit coupling, in a cell of 120 sites at the cold lattice. r²SCAN relaxed this named jump's ends, from shaken starts, and its path, by a nudged elastic band of five images that also tried three routes to the side, and searched its start and top for lower electronic states. Other routes through the crystal weren't searched here. On a spline through that band, and with no further relaxation, 17 images (half of them by symmetry) gave self-consistent Hamiltonians on 4×4×4 k-points, which the program projected on s, p and d orbitals on 2×2×2. The highest energy is that of a parabola through the top three. The wind is from our own script, and not from that program. It sets each Hamiltonian into the infinite crystal, solves for the scattered waves at the Fermi level (broadened by 0.06 eV) to all orders, fills them as a current would with one relaxation time for all, and sums their work on the atom and its yielding neighbours. Between images it interpolates the Hamiltonians by a cubic, and takes more points of that wherever the force peaks. PBEsol, RPBE and LAK take the same path, scaled to each one's own volume of the crystal, and start from the same spin state. This is a jump in the bulk, whereas atoms in a thin line mostly move along its boundaries and faces. LAK's energies aren't given.", "our tests": "From cells of 64 sites to ones of 108 or 125, r²SCAN's K changed by 1 to 11% for the own atoms of Al, Cu and Mo, by 9 µΩ·cm (over half of a value near zero) for Rh's, and by 40% for Ni in NiAl. From about 100 sites to twice as many, it changed by 7% for that jump and by 4% for one of Al in CuAl2. Twice as many images changed it by 2% or less for Mn in Cu and Nb in Al3Nb, by 3 and 12 µΩ·cm (17% and nearly all, of values near zero) for Ir in IrAl and Rh in RhSi, and by 6 to 48% for Co in Cu, Rh, Ir, W and Co2Si, whose electronic state seems to switch on the way. A band of 11 images changed it by at most 5% in five crooked jumps, and twice the broadening raised Mo's by 11%. On unrelaxed jumps in PBEsol, a rough second route through the program's own linear response gave the force at the top within about 15% in Cu and Al and 35% in Mo. The single relaxation time is untested, and matters most where electrons and holes nearly cancel.", "lab check": "This method missed its lab check. Against 14 firmly measured effective charges times resistivities, nearly all in noble or simple metals, the main method had the wrong sign in 1 (sodium, whose cold cell distorted), and erred by a factor of 1.7 on average, with a wrong sign counted as tenfold. Against 14 less certain ones it had the wrong sign in 4, and the factor was 3.3. In transition metals its sign was wrong in 3 of 4. Most measurements include the direct force, and laboratories differ severalfold. We found none for Ru, Mo, Rh, Ir, W or a compound.", "host": {"formula": "ZrSi2", "structure": "C49", "space group": "Cmcm (63)", "a, b and c in r²SCAN, Å": [3.689, 14.871, 3.665]}, "jump": {"sites": "from the Zr site to another", "length, Å": 3.69, "in units of a, b and c": [-1.0, 0.0, 0.0], "its path, in r²SCAN": "With its copies this jump leads only along chains. The path bends 1.0 Å off the straight line."}, "result": {"about": "K is the current's work over the whole jump, divided by the jump's length, the charge e and the current density. It's negative where the atom is pushed along the electrons' flow, towards the anode, and K over the metal's resistivity is the wind's part of this jump's effective charge Z*. The field's direct force isn't in it. An element's measured Z* combines all the jumps that carry it through the crystal, and a solute's also has the flow of vacancies around it.", "the wind's coefficient K, in µΩ·cm, for a current along the jump": {"r²SCAN": -204, "PBEsol": -239, "RPBE": -218, "LAK": -185}, "K with the Fermi level 0.05 eV lower and higher, in r²SCAN": [-206, -208], "direction": "As calculated, with the current along the jump, the wind pushes it along the electrons' flow in each method, and their range is 26% of their mean. K's real sign may be the opposite, since this method often had the wrong sign against the few, uncertain measurements in transition metals.", "the size of its mean force at 10 MA/cm², in r²SCAN, eV/µm": 0.2, "the highest energy over the start, with no current, eV": {"r²SCAN": 5.24, "PBEsol": 5.35, "RPBE": 4.92}, "rates": {"about": "The common logarithm of (kT/h) exp(−E/kT), per second, for this jump once the vacancy is there, with the highest energy as E. The prefactor is assumed, so it may be a power of ten or two off. In our tests, larger cells changed such barriers by up to 7%, or by up to about 2.5 powers of ten at 105 °C.", "105 °C": {"r²SCAN": -56.9, "PBEsol": -58.4, "RPBE": -52.7}, "400 °C": {"r²SCAN": -26.1, "PBEsol": -26.9, "RPBE": -23.7}}}, "along the path, in r²SCAN": {"the atom's progress along the jump at each image, Å": [0.0, 0.1, 0.23, 0.42, 0.68, 0.98, 1.27, 1.56, 1.84, 2.12, 2.41, 2.71, 3.0, 3.26, 3.46, 3.59, 3.69], "energy at each image, eV": [0.0, 0.21, 0.8, 1.85, 3.29, 4.51, 5.08, 5.22, 5.24, 5.22, 5.08, 4.51, 3.29, 1.85, 0.8, 0.21, 0.0], "K in each stretch between images, µΩ·cm": [-61, -153, -275, -313, -338, -341, -115, 60, 60, -115, -339, -336, -312, -275, -153, -61], "its nearest atoms in r²SCAN, Å": {"at the start": ["2 Si at 2.72", "2 Si at 2.73", "1 Si at 2.80", "3 Si at 2.82", "1 Si at 2.92", "1 Si at 2.98"], "at the top": ["1 Si at 2.37", "1 Si at 2.42", "2 Si at 2.69", "1 Si at 2.80"]}, "the whole defect's resistivity, µΩ·cm per at.%": {"by our script, with Ziman's formula, along the jump": {"at the start": 36.1, "at the middle image": 69.2}, "at the start, as a mean over directions": {"by that formula": 47.3, "by the program's own solver, in r²SCAN": 47.0}}}, "series": ["The electrons' wind on the host atoms in conductors for wiring"], "structures, in r²SCAN": {"crystal": {"primitive vectors, Å": [[0.0, 0.0, -3.6654], [-3.6887, 0.0, 0.0], [-1.8443, 7.4354, 0.0]], "atoms, Å": ["Zr -3.6887 1.575 -0.9164", "Zr -1.8443 5.8604 -2.7491", "Si -1.8443 0.7683 -2.7491", "Si -3.6887 6.6671 -0.9164", "Si -1.8443 3.7137 -0.9164", "Si -3.6887 3.7217 -2.7491"], "supercell, in primitive vectors": [[-2, -2, -1], [2, -2, -1], [2, -3, 1]]}, "the jump's two sites, Å": [[-3.6887, 1.575, -0.9164], [-7.3774, 1.575, -0.9164]], "the atom and its nearest at the start, from its first site": ["Zr -0.002 -0.002 0", "Si 1.837 -0.812 -1.835", "Si 1.838 -0.811 1.835", "Si -1.977 -0.674 -1.759", "Si -1.976 -0.676 1.759", "Si -1.891 2.063 0", "Si 0.011 2.147 -1.824", "Si 0.01 2.148 1.826", "Si 1.836 2.141 0", "Si -1.879 -2.241 0", "Si 1.844 -2.343 0", "Zr 0.002 -3.142 1.82", "Zr 0.001 -3.144 -1.819", "Zr -0.008 -0.006 -3.657", "Zr -0.007 -0.007 3.658", "Zr 3.686 0.002 0", "Si -3.686 2.058 -1.779", "Si -3.687 2.055 1.777"], "the atom and its nearest at the top, from its first site": ["Zr -1.851 0.658 -0.765", "Si -1.842 2.731 0.388", "Si -1.844 -1.31 -2.173", "Si -3.786 2.164 -1.869", "Si 0.098 2.16 -1.863", "Si -1.844 -0.669 1.704", "Si -1.844 -2.24 -0.029", "Si -1.847 2.15 -3.674", "Si -3.693 2.076 1.792", "Si 0.007 2.076 1.797", "Zr -3.674 -0.019 -3.69", "Zr -0.015 -0.018 -3.69", "Zr -1.844 4.29 -1.832", "Si -5.398 -0.731 -1.767", "Si 1.709 -0.731 -1.769", "Si -5.489 2.09 0.018", "Si 1.798 2.088 0.02", "Zr -3.727 -3.228 -1.851", "Zr 0.039 -3.228 -1.851", "Si -5.362 -0.695 1.758", "Si 1.673 -0.693 1.758"]}, "run_times": ["r²SCAN relaxation of the perfect crystal (6 atoms): 23 s on 8 vCPUs (AMD EPYC).", "r²SCAN relaxations and nudged elastic band in the DFT code (119 atoms): 4,948 s on 16 vCPUs (AMD EPYC).", "r²SCAN single points along a jump, with their models in local orbitals, in the DFT code (119 atoms): 10,713 s on 32 vCPUs (Intel Xeon).", "PBEsol stresses of the perfect crystal, for its volume, in the DFT code (6 atoms): 41 s on 8 vCPUs (AMD EPYC).", "PBEsol single points along a jump, with their models in local orbitals, in the DFT code (119 atoms): 2,769 s on 32 vCPUs (AMD EPYC).", "RPBE stresses of the perfect crystal, for its volume, in the DFT code (6 atoms): 40 s on 8 vCPUs (AMD EPYC).", "RPBE single points along a jump, with their models in local orbitals, in the DFT code (119 atoms): 2,277 s on 32 vCPUs (AMD EPYC).", "LAK stresses of the perfect crystal, for its volume, in the DFT code (6 atoms): 53 s on 8 vCPUs (AMD EPYC).", "LAK single points along a jump, with their models in local orbitals, in the DFT code (119 atoms): 9,093 s on 32 vCPUs (Intel Xeon).", "r²SCAN residual resistivity in the DFT code (119 atoms): 431 s on 16 vCPUs (AMD EPYC)."]}